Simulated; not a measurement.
{"formula": "Na4OsO5", "space_group": "I4", "property": "effective masses", "method": {"name": "r²SCAN without spin–orbit coupling or phonons, as the bare bands' conductivity masses, averaged over each edge's carriers at 300 K", "program": "The DFT code and BoltzTraP2 26.3.1"}, "notes": ["A carrier's mass is the harmonic mean over directions.", "The distance to the next band is the least at one k-point, among the states within 0.1 eV of the edge.", "A density-of-states mass is that of one band with both spins which would hold as many carriers.", "Spin–orbit coupling on its heavy atoms can change the masses markedly.", "The moments are held in their order, which a real crystal may have lost at 300 K. Another order, even of nearly the same energy, can halve or double a heavy mass.", "Coordinates of k are in the reciprocal axes of the conventional cell.", "The remaining notes are on the crystal's structure and ground state.", "The ground state's two gaps alone don't show whether spin–orbit coupling has inverted the bands.", "With spin–orbit coupling a gap in r²SCAN is usually too narrow, unless the bands are inverted, so it needn't be nearer the real one than the gap without.", "The magnetic orders were compared without spin–orbit coupling, which is strong on Os, and can change which is lowest.", "r²SCAN can choose the wrong magnetic order, or give one to a crystal that really has none."], "caution": "Some of these results are doubtful; see the notes after them.", "values": {"electron_mass_mₑ": 5.0, "electron_masses_by_direction_mₑ": {"in the ab plane": 3.8, "along c": 16}, "electron_density_of_states_mass_mₑ": 3.5, "effective_density_of_conduction_states_at_300_K_per_cm3": 1.7e+20, "conduction_bottom_at": "Γ", "distance_to_the_next_conduction_band_of_its_spin_eV": 0.34, "distance_to_the_conduction_bottom_of_the_other_spin_eV": 0.6, "hole_mass_mₑ": 5.0, "hole_masses_by_direction_mₑ": {"in the ab plane": 3.7, "along c": 15}, "hole_density_of_states_mass_mₑ": 4.3, "effective_density_of_valence_states_at_300_K_per_cm3": 2.3e+20, "valence_top_at": "near k = (0, 0, 0.53)", "distance_to_the_next_valence_band_of_its_spin_eV": 0.0, "distance_to_the_valence_top_of_the_other_spin_eV": 1.68}, "structure": {"cell": {"a": 7.206, "c": 4.647}, "sites": [["Na", "8c", 0.096, 0.3012, 0], ["Os", "2a", 0, 0, 0.4671], ["O", "2a", 0, 0, 0.0615], ["O", "8c", 0.0785, 0.25, 0.5037]], "relaxed_in": "r²SCAN", "starting_structure": "a calculated one from the Alexandria database"}, "ground_state": {"method": "r²SCAN", "program": "dft", "energy_above_hull_meV_per_atom": 57, "magnetic_order": "ferromagnetic"}, "notes_on_the_results": {"notes": ["The gap of these bands, 0.34 eV, is well under HSE06's, 1.61, but HSE06 can overstate the gaps of such compounds, so either may be the nearer.", "The real crystal may be a metal, without these band edges.", "The remaining notes are on the crystal's structure and ground state.", "Without a U, the gap in r²SCAN of a compound with moments on an open d shell can be several times too narrow."], "on_the_method": {"known_error": "We have no test on magnets or on bands as narrow as its electrons' and holes', whose masses depend strongly on the functional, and whose real carriers often hop as small polarons."}}, "run_times": {"this_property": ["r²SCAN single point with band energies, 5 runs (10 atoms, 320 k-points, spin-polarised): from 10 s (bands at 60 k-points) to 27 s (bands at 320 k-points) on 16 vCPUs (Intel Xeon), summing to 97 s.", "r²SCAN single point with band energies (10 atoms, 320 k-points, bands at 1 k-point, spin-polarised): 43 s on 4 vCPUs (Intel Xeon).", "BoltzTraP2, band interpolation and Boltzmann transport (10 atoms, 4 bands, 439 irreducible k-points): 5 s on 4 vCPUs (AMD EPYC).", "Together these used 29 vCPU-minutes."]}}